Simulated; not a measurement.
{"formula": "Sc5CoCu4", "space_group": "P4/mmm", "property": "magnetocrystalline anisotropy and orbital moments", "method": {"name": "r²SCAN with spin–orbit coupling, in the projected form, by second variation, summed by tetrahedra", "program": "dft", "known_error": "On 20 ferromagnetic metals in our tests, given their measured structures and orders, it had the measured easy direction for 16 and the anisotropy constant within a factor of two for 10, but another order can reverse its sign. r²SCAN has no unique form for spins that can tilt. On 60 random magnets with small cells, in the DFT code but with smearing, older PAW data and coarser k-meshes, the spin–orbit part in its multicollinear form, which we trust less, differed from the projected form's by a median of 21%, and had the other sign for 6. In the projected form, second variation came within 10% of self-consistent runs for 56 of the 58 of those that had both."}, "notes": ["The anisotropy is for 0 K, and includes the dipolar energy. We haven't tested the orbital moments against measurements.", "An element's sites are numbered as they come in the structure.", "The remaining notes are on the crystal's structure and ground state.", "r²SCAN puts the magnetic metals Cr, Fe and Co too low in energy beside many of their compounds, so one that has been made can seem unstable, most of all where that element is among its competing phases.", "r²SCAN can give a metal moments that are too large, or that the real one lacks, and can choose the wrong order."], "structure": {"cell": {"a": 3.212, "c": 16.18}, "sites": [["Sc", "1a", 0, 0, 0], ["Sc", "2g", 0, 0, 0.2015], ["Sc", "2g", 0, 0, 0.4056], ["Co", "1d", 0.5, 0.5, 0.5], ["Cu", "2h", 0.5, 0.5, 0.1002], ["Cu", "2h", 0.5, 0.5, 0.3035]], "relaxed_in": "r²SCAN", "starting_structure": "a calculated one from the Alexandria database"}, "values": {"anisotropy_constant_MJ_per_m3": -0.026, "anisotropy_energy_meV_per_magnetic_atom": -0.027, "easy_plane_at_right_angles_to": "c", "direction_is_clear_of_the_k_point_error": true, "orbital_moments_μB": {"spins along c": {"Sc3": -0.006, "Co": 0.046}, "spins along a": {"Sc3": -0.005, "Co": 0.048}}}, "ground_state": {"method": "r²SCAN", "program": "dft", "energy_above_hull_meV_per_atom": 1, "magnetic_order": "antiferromagnetic"}, "notes_on_the_results": {"notes": ["In the calculated order, spins are parallel out to 16.06 Å, and opposed in all of the Co–Co pairs at 16.18 Å and in none at 16.38 Å. The real crystal's pattern can be another.", "Spin–orbit coupling is added to the collinear state by second variation. In r²SCAN the spin moments within atomic spheres are Sc3 ±0.19, Co ±1.34 μB.", "The spins lie in the plane at right angles to c. Along c they cost 0.0269 meV per magnetic atom more, so K = −0.0259 MJ/m³, to within about 0.0032 from the k-points and how they are summed.", "In meV per magnetic atom, the energy along a less that along c is made of −0.0270 from spin–orbit coupling in second variation with smearing, +0.0066 from removing the smearing and −0.0065 from the dipolar fields between the atoms (without a sample's shape). Half the change in each element's spin–orbit energy is Sc +0.0037, Co −0.0366, Cu +0.0060. That splits what two elements cause together equally between them, and would add up to the first part if second order were exact.", "Orbital moments are means over a site's atoms, projected on orthogonalised (Löwdin) atomic orbitals, in second variation, and positive where parallel to the atom's spin.", "The dipolar part is summed over the spin density of the run without spin–orbit coupling. It leaves out each atom's field on itself, taking an atom to be all the points that lie nearest to it. With touching spheres as the atoms, it would be −0.0058 meV per magnetic atom, in place of −0.0065.", "In its projected form, r²SCAN sees the spin density only along the direction that is being tested, so a tilt of the spins away from that direction has no exchange field.", "The finest k-mesh has 1,296 points. The directions' energies are summed on it by tetrahedra, which have no smearing but converge more slowly with the k-mesh. The density, the spin and orbital moments and the elements' shares have a Gaussian smearing of 0.1 eV. The PAW data and the cutoff, of 561 eV, are the defaults of the DFT code."]}, "run_times": {"this_property": ["r²SCAN single point (20 atoms, 162 k-points, spin-polarised): 96 s on 8 vCPUs (Intel Xeon).", "NumPy and SciPy, dipolar sum over the spin density: 26 s on 8 vCPUs (Intel Xeon).", "r²SCAN single point with force-theorem magnetic anisotropy, continued from the converged state, 2 runs (20 atoms, 162 k-points, spin-polarised): 5.2 min and 14 min (1,296-point k-mesh for the non-self-consistent bands) on 8 vCPUs (Intel Xeon).", "Together these used 2.8 vCPU-hours."]}}